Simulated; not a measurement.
{"formula": "YAgF4", "space_group": "P4/mmm", "property": "dielectric response", "method": {"name": "r²SCAN perturbation theory, at 0 K", "program": "dft", "known_error": "In our tests against measurements, in r²SCAN, electronic permittivities under 5, in transition metals' compounds, were typically 10% off (4 crystals), and static ones under 20 were 4% off (85, mostly measured at room temperature)."}, "notes": ["The indices and the reflectance, at normal incidence, hold well below the gap and above the vibrations, and the polarisability is by Clausius and Mossotti's relation. A single permittivity is a mean over directions, and the single index and the reflectance follow from the mean electronic permittivity. The principal indices are listed lowest first, and the birefringence is their spread.", "Tensors have x along a and y in the plane of a and b, and a Born tensor is that of the atom at its site's listed position, with a row for each direction of the field.", "The listed frequencies are harmonic, at Γ and transverse, with each degenerate set given once. Stability away from Γ wasn't calculated.", "The remaining notes are on the crystal's structure and ground state.", "r²SCAN puts Cu's and Ag's filled d levels too high, so such a compound's gap is typically 1 to 2 eV too narrow, and can close."], "caution": "The crystal's structure or ground state is in some doubt; see the notes after the results.", "values": {"static_permittivity": 8.65, "electronic_permittivity": 2.57, "ionic_permittivity": 6.07, "refractive_index": 1.6, "principal_refractive_indices": [1.603, 1.603, 1.607], "birefringence": 0.004, "reflectance_below_the_gap": 0.054, "electronic_polarisability_Å3_per_formula_unit": 7.01, "static_permittivity_tensor": [[9.31, 0, 0], [0, 9.31, 0], [0, 0, 7.34]], "electronic_permittivity_tensor": [[2.57, 0, 0], [0, 2.57, 0], [0, 0, 2.58]], "born_charges_e": [{"site": "Ag", "mean": 1.4, "tensor": [[1.26, 0, 0], [0, 1.26, 0], [0, 0, 1.67]]}, {"site": "Y", "mean": 3.75, "tensor": [[3.91, 0, 0], [0, 3.91, 0], [0, 0, 3.42]]}, {"site": "F", "mean": -1.29, "tensor": [[-1.57, 0, 0], [0, -1.02, 0], [0, 0, -1.27]]}], "infrared_active_frequencies_cm-1": [85, 151, 211, 303, 333], "permittivity_that_each_adds": [0.35, 0.72, 3.74, 0.86, 0.4], "other_optical_frequencies_cm-1": [144, 152, 338, 338, 420], "highest_polar_longitudinal_frequency_cm-1": 442}, "structure": {"cell": {"a": 3.817, "c": 5.851}, "sites": [["Ag", "1a", 0, 0, 0], ["Y", "1d", 0.5, 0.5, 0.5], ["F", "4i", 0, 0.5, 0.2852]], "relaxed_in": "r²SCAN", "starting_structure": "a calculated one, made by putting other elements into a structure from the Materials Project or the Crystallography Open Database and relaxing it with the learned potential PET-OMat"}, "ground_state": {"method": "r²SCAN", "program": "dft", "energy_above_hull_meV_per_atom": 43, "magnetic_order": "none"}, "notes_on_the_results": {"notes": ["Of the 6.07 that the ions add to the mean permittivity, 3.74 comes from the vibration at 211 cm⁻¹ (kinetic energy 66% F and 33% Y), 0.86 from that at 303 cm⁻¹ (54% Y and 45% F) and 0.72 from that at 151 cm⁻¹ (59% Ag, 27% F and 14% Y). The lowest vibration that adds 0.1 or more is at 85 cm⁻¹ (59% Ag, 29% Y and 12% F), and adds 0.35. The polar vibrations' mean frequency, weighted by what each adds and taken over inverse squares, is 185 cm⁻¹.", "The lowest optical vibration's kinetic energy is 59% Ag, 29% Y and 12% F, and the highest one's 100% F.", "The structure's symmetry forbids piezoelectricity.", "The remaining notes are on the crystal's structure and ground state.", "The crystal lies 43 meV per atom above another structure of this formula, one built by analogy with a form of KGdF₄, in space group Pnma."]}, "run_times": {"this_property": ["r²SCAN DFPT Γ-point phonons, permittivity and Born charges with their ground state (6 atoms, 100 k-points, further k-points of its own for the field's response): 22 s on 4 vCPUs (AMD EPYC)."]}}